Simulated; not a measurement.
{"formula": "MgRh2O4", "space_group": "Fd-3m", "property": "large polarons", "method": {"name": "r²SCAN, by Fröhlich's model and Feynman's solution of it, from the band masses, the Born charges and the vibrations at Γ", "program": "dft", "known_error": "In our tests on six simple semiconductors and halides, the electrons' coupling lay within 20% of the value that follows from measurements in five (listed by Devreese, arXiv:cond-mat/0004497) and was half of it in CuCl (whose measured phonon we took from memory), and holes, edges of d or f bands and compounds of Pb, Bi or Po weren't tested."}, "notes": ["Masses are in electron masses, at the polar phonons' energy from each band edge, and α is the Fröhlich coupling. The model leaves out short-range forces, which can trap a carrier whatever its α.", "The remaining notes are on the crystal's structure and ground state.", "In our tests on compounds of Rh, Ir, Pd, Pt or Au with oxygen or a halogen, the gap in r²SCAN was typically 30 to 50% narrower than HSE06's, which may itself be too wide."], "values": {"electron_frohlich_coupling": 0.675, "electron_polaron_binding_meV": 50, "electron_polaron_mass_m_e": 0.76, "hole_frohlich_coupling": 1.52, "hole_polaron_binding_meV": 115, "hole_polaron_mass_m_e": 6.5, "mean_longitudinal_polar_phonon_meV": 74}, "structure": {"origin_choice": 2, "cell": {"a": 8.548}, "sites": [["Mg", "8a", 0.125, 0.125, 0.125], ["Rh", "16d", 0.5, 0.5, 0.5], ["O", "32e", 0.26, 0.26, 0.26]], "relaxed_in": "r²SCAN", "starting_structure": "a measured one from the Crystallography Open Database"}, "ground_state": {"method": "r²SCAN", "program": "dft", "energy_above_hull_meV_per_atom": 0, "magnetic_order": "none"}, "notes_on_the_results": {"notes": ["ε∞ is 6.08 and ε₀ is 9.66, and 1/ε∞ − 1/ε₀, as a mean over directions, is 0.0610. The longitudinal polar modes that screen most lie at about 74 meV.", "Electrons, at X: the conductivity mass is 0.68, and α uses ⟨√m⟩² = 0.66, over 2 bands. Summed over the polar modes, α is 0.68, and with a mean phonon of 74 meV the length √(ħ/2mω) is 8.8 Å. The polaron is bound by 50.5 meV, and its mass is 0.76.", "Holes, at X: the conductivity mass is 4.8, and α uses ⟨√m⟩² = 3.3, over 2 bands. Summed over the polar modes, α is 1.52, and with a mean phonon of 74 meV the length √(ħ/2mω) is 3.9 Å. The polaron is bound by 115 meV, and its mass is 6.5. The bands' mixing, which is left out, would make the polaron heavier. So heavy a carrier, with so short a length, may really be a small polaron, which this model doesn't describe.", "Each band within 0.12 eV of an edge is calculated out to 0.4 Å⁻¹ from it, and interpolated smoothly between the calculated directions. The conductivity mass is from the carriers' mean squared speed in those bands, by Boltzmann's weights. Their kT is set to two fifths of the phonons' energy, so that a parabolic band's current would be carried at that energy.", "For the coupling and the range of masses, a band is taken as a parabola in each direction, which understates α and the polaron's mass where it flattens further out. Where it doesn't reach the phonons' energy, the parabola is fitted where it comes nearest to that, and is rough. In the coupling, a split-off band counts by its Boltzmann factor at 300 K, or is left out if it's over 0.04 eV away and flat in some direction. A polaron's mass is the conductivity mass times the factor that Feynman's whole solution gives for the ellipsoid that best fits its band."]}, "run_times": {"this_property": ["r²SCAN DFPT Γ-point phonons, permittivity and Born charges with their ground state (14 atoms, 5×5×5 k-mesh, 6×6×6 k-mesh for the field's response in a reduced basis): 94 s on 16 vCPUs (AMD EPYC).", "r²SCAN single point with band energies (14 atoms, 4×4×4 k-mesh, bands at 56 k-points): 10 s on 4 vCPUs (Intel Xeon).", "Together these used 26 vCPU-minutes."]}}